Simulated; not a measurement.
{"formula": "RhS2", "space_group": "Pa-3", "property": "altermagnetism and spin splitting", "method": {"name": "r²SCAN", "program": "dft", "known_error": "Its classing of a given order agreed with a second analysis for all 137 antiferromagnets in our tests, so it is as sure as the calculated order and structure."}, "notes": ["The remaining notes are on the crystal's structure and ground state.", "A real form can lie above another if it is made at high pressure or temperature. DFT can also misrank two forms, as r²SCAN puts rutile above anatase, and hcp Co above bcc."], "caution": "The crystal's structure or ground state is in some doubt; see the notes after the results.", "structure": {"cell": {"a": 5.739}, "sites": [["Rh", "4a", 0, 0, 0], ["S", "8c", 0.3926, 0.3926, 0.3926]], "relaxed_in": "r²SCAN", "starting_structure": "a calculated one from the Materials Project"}, "values": {"is_altermagnet": false, "largest_spin_moment_within_a_sphere_μB": 0.35}, "ground_state": {"method": "r²SCAN", "program": "dft", "energy_above_hull_meV_per_atom": 91, "magnetic_order": "antiferromagnetic", "kind_of_order_is_decided_in_this_method": false}, "notes_on_the_results": {"notes": ["In the calculated order, spins are opposed in 1/3 of the Rh–Rh pairs at 4.06 Å and in 1/3 at 5.74 Å. The real crystal's pattern can be another.", "It isn't an altermagnet, since a translation takes one spin's atoms to the other's, which makes the two spins' bands the same at every k-point. None of the orders that were searched is one.", "The remaining notes are on the crystal's structure and ground state.", "The crystal lies 91 meV per atom above another structure of this formula, one built by analogy with a form of IrS₂, in space group Pnma.", "The magnetic order is undecided, since the lowest states are too close to rank with confidence. DFT often gives a metal weak moments that the real one lacks, so this one's may not be real.", "In its magnetic order, a distortion strains the crystal by up to 0.3%, which is averaged out in the structure that is given.", "The ground state leaves out spin–orbit coupling, which is strong on Rh, and can change or remove the moments, and with them the order and any gap."]}}